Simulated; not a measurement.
{"formula": "ZrRh2Al5", "space_group": "I4/mmm", "property": "electric field gradients and quadrupole couplings", "method": {"name": "r²SCAN", "program": "dft", "known_error": "In our tests on 74 crystals, 83 quadrupole couplings of various elements lay typically 10% from the measured ones, and within 25% four times in five, though small ones can be far off."}, "notes": ["The gradients are for atoms at rest. Vzz is the tensor's principal value of largest size. A coupling is the size of eQVzz/h, for the isotope's tabulated quadrupole moment Q (Stone, IAEA, INDC(NDS)-0833, 2021). A site's number counts its element's sites in the structure's order."], "caution": "Some of these results are doubtful; see the notes after them.", "values": {"sites": {"Zr": {"Vzz_1e21_V_per_m2": -1.14, "asymmetry": 0.0, "isotope": "91Zr", "quadrupole_coupling_size_MHz": 4.85, "highest_NQR_line_MHz": 1.45}, "Rh": {"Vzz_1e21_V_per_m2": 0.83, "asymmetry": 0.0}, "Al1": {"Vzz_1e21_V_per_m2": 3.21, "asymmetry": 0.0, "Vzz_axis": "along c", "isotope": "27Al", "quadrupole_coupling_size_MHz": 11.4, "highest_NQR_line_MHz": 3.41}, "Al2": {"Vzz_1e21_V_per_m2": 2.24, "asymmetry": 0.21, "Vzz_axis": "at right angles to c", "isotope": "27Al", "quadrupole_coupling_size_MHz": 7.93, "highest_NQR_line_MHz": 2.36}}}, "structure": {"cell": {"a": 4.076, "c": 14.901}, "sites": [["Zr", "2a", 0, 0, 0], ["Rh", "4e", 0, 0, 0.2386], ["Al", "2b", 0, 0, 0.5], ["Al", "8g", 0, 0.5, 0.145]], "relaxed_in": "r²SCAN", "starting_structure": "a calculated one from the Alexandria database"}, "ground_state": {"method": "r²SCAN", "program": "dft", "energy_above_hull_meV_per_atom": 78, "magnetic_order": "none"}, "notes_on_the_results": {"notes": ["By Löwdin's projections, Al1's p orbital along the axis of Vzz holds 0.58 electrons, and the two across it 0.77 each on average; Al2's p orbital along the axis of Vzz holds 0.66 electrons, and the two across it 0.76 each on average. These counts move charge from anions to cations, so they compare only between sites with like neighbours, and to about 0.03 electron. In our tests an imbalance of under 0.2 electron followed the gradient poorly.", "At Zr and Rh, a coarser mesh of k-points may change the gradient by up to a quarter, or by 0.04 × 10²¹ V/m² where it is small."]}, "run_times": {"this_property": ["r²SCAN single point with electric field gradients (8 atoms, 3,200 k-points): 9 s on 16 vCPUs (AMD EPYC).", "r²SCAN single point with electric field gradients (8 atoms, 1,728 k-points): 18 s on 4 vCPUs (AMD EPYC).", "r²SCAN single point (8 atoms, 800 k-points): 16 s on 4 vCPUs (AMD EPYC).", "Together these used 4.7 vCPU-minutes."]}}